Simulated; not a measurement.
{"material": "amorphous SiO₂/largely crystalline HfO₂ with an oxide layer of B, at 3.6×10¹⁴ cations/cm²", "family": "thinner and thicker dipole layers between amorphous silica and largely crystalline hafnia", "design": {"dopant": "B", "codopant": null, "share": 50, "cations": 4}, "added_cations_1e14_per_cm2": {"B": 3.63}, "method": "Learned potentials made this structure. NEP89 quenched the two films, and PET-MAD relaxed them, and then, with every mass set to 25 u, melted the middle of the stack at 5000 K, held it at 3200 K for 4.5 ps, cooled it to 1400 K in 9 ps and then to 100 K, and relaxed it. r²SCAN at 500 eV (PAW, Γ point, dipole correction) then relaxed it for up to 12 steps, towards 0.12 eV/Å. Atoms tagged 0 stayed where the potentials put them, and those tagged 2 moved as one body. The undoped stacks' and crystalline oxides' values were calculated beforehand in the DFT code, with the same PAW files. A threshold shift is the vacuum step of a blank, which is the same stack with a layer of HfO₂, less this stack's. The blank's layer has as many cations as this one. What HSE06 adds to the blank is taken from a blank with eight. No cell was tested for whether bonds still join the silica to the hafnia.", "check_against_measurements": "At this dose the method failed its check. With La, Al and Y, mean shifts from the blank were 0.165 V off, where predicting no shift gives 0.166, though the three came out in the measured order. From the stack with no layer, which wasn't the check's zero, they were 0.05 V off. The measured values were interpolated or scaled from other doses, and the other elements and quantities are unchecked at this one. No measured shift was compared for B.", "limits": "There is no silicon channel, gate metal or fixed charge, and the layer was put at the interface by hand. The potentials have no explicit long-range electrostatics. PET-MAD's energies favour large dipoles more than r²SCAN's do, so it probably exaggerates differences between layers. The slab's free faces can set its gap. The melt's height is fixed by an assumed volume for each oxide, which the added thickness mostly repeats.", "note": "This is one small glass. Its step scatters from glass to glass by 0.6 to 1.2 V, depending on the layer, so only the mean of many is a prediction. A state's shares are as the DFT code divides it among the atoms, and another division would give other shares.", "zero_of_the_shifts": "The blank only adds HfO₂ to HfO₂, which should shift nothing, yet its vacuum step lies 0.21 ± 0.05 V from that of the stack with no layer, for an unknown cause. So the zero of these shifts is unsure by about that much, and those from the blank were mostly more negative than the measured ones. This layer's mean shift is negative from the blank and positive from the stack with no layer, so the calculation doesn't show which way it moves a threshold.", "threshold_shift_of_all_cells_V": {"mean": -0.098, "standard_error": 0.08, "cells": 127, "mean_from_the_stack_with_no_layer": 0.111}, "r2SCAN": {"vacuum_step_hafnia_less_silica_eV": -1.982, "slab_gap_eV": 4.376, "highest_filled_state_shares": {"O": 0.95, "Si": 0.0, "Hf": 0.04, "B": 0.0}, "lowest_empty_state_shares": {"O": 0.41, "Si": 0.0, "Hf": 0.59, "B": 0.0}, "threshold_shift_V": 0.088, "largest_force_left_eV_per_angstrom": 0.096, "dopants": {"B": {"effective_coordination_number": 2.97, "oxygen_bond_angstrom": 1.369, "share_of_its_oxygens_on_Si": 0.58, "share_of_its_oxygens_on_Hf": 0.5}}, "Si_O_Si_bridges": 42, "oxygens_on_one_Si": 12, "O_O_bonds": 0}, "structure_from_the_learned_potentials": {"cell_angstrom": [10.5, 10.5, 27.0], "elements": "O O O Si O Si O Si O O O Si Si O Si O Si O O Si O O O Si Si O O O Si Si O Si O Si O Si O Si O Si O O Si O Si O O O O Si O O O O O O O O O O Si O Si O Si O O O O O Si O O O O O Hf O Hf Hf Hf Hf O O O O Hf O O Hf O O Hf O O Hf O O Hf O O O Hf O O O O Hf O Hf Hf O O O Hf O Hf O Hf O Hf O O Hf O O O O O O O O O O Hf Hf O Hf O Hf O O Hf O B B O B B O O O O O", "tags": "0001011001011100000101101101110001101010100110110100101011000011010100011111211122112121222222122211211121212212221112121112222121121121221221121111111111", "positions_angstrom": [[5.747, 2.725, 7.458], [1.735, 3.892, 5.489], [0.318, 4.396, 7.636], [6.163, 3.133, 8.969], [6.294, 5.914, 7.318], [3.339, 3.648, 10.451], [2.044, 4.082, 9.58], [0.259, 4.372, 6.008], [9.318, 0.576, 5.228], [2.756, 2.722, 13.368], [5.131, 6.697, 5.222], [9.71, 9.704, 10.474], [0.743, 4.956, 9.145], [2.931, 2.168, 11.062], [8.843, 1.992, 5.888], [10.344, 5.91, 5.605], [7.461, 5.685, 8.42], [9.013, 8.357, 5.867], [1.593, 8.544, 7.592], [6.96, 8.151, 10.291], [6.5, 4.325, 5.267], [5.698, 8.883, 9.56], [0.894, 9.492, 14.233], [5.953, 2.95, 5.869], [1.566, 8.045, 9.119], [6.717, 8.114, 11.879], [3.918, 0.04, 8.454], [10.087, 4.956, 10.341], [9.384, 4.813, 11.851], [4.267, 8.949, 8.815], [9.634, 3.344, 5.398], [9.035, 6.769, 6.069], [1.346, 0.962, 8.26], [0.817, 5.532, 14.157], [4.793, 9.19, 15.39], [6.416, 5.857, 5.689], [0.437, 8.792, 9.964], [2.049, 9.017, 6.109], [6.807, 2.068, 10.017], [10.226, 0.905, 8.291], [7.146, 6.619, 9.71], [4.352, 7.884, 7.561], [3.193, 3.701, 6.217], [1.265, 6.473, 9.052], [3.359, 4.24, 13.302], [0.735, 9.336, 5.252], [3.038, 8.391, 9.736], [5.642, 7.198, 14.298], [9.304, 1.963, 7.457], [7.278, 2.38, 11.549], [8.743, 6.346, 7.642], [9.842, 10.011, 7.564], [2.41, 5.22, 14.141], [4.4, 3.028, 5.304], [8.319, 9.004, 10.057], [3.531, 5.275, 6.698], [4.745, 3.671, 9.613], [4.865, 4.242, 13.967], [7.236, 1.981, 5.553], [2.794, 10.474, 6.216], [9.833, 9.723, 5.964], [7.792, 6.409, 5.114], [0.277, 0.114, 13.21], [9.758, 1.027, 14.098], [3.943, 6.858, 6.324], [9.769, 0.713, 9.829], [7.516, 4.09, 8.737], [0.115, 4.676, 12.956], [2.828, 7.73, 5.511], [3.059, 2.506, 7.339], [2.815, 0.906, 7.569], [9.928, 9.856, 12.062], [2.471, 7.96, 18.194], [5.33, 0.21, 17.751], [0.206, 5.273, 15.645], [3.457, 4.653, 11.734], [0.548, 5.485, 21.456], [2.626, 0.236, 17.314], [8.921, 8.958, 16.392], [0.788, 1.237, 17.735], [2.3, 8.149, 20.351], [7.547, 5.486, 21.456], [0.445, 2.387, 16.249], [0.343, 8.068, 16.032], [7.549, 6.738, 19.872], [2.183, 5.401, 17.722], [9.298, 8.149, 20.354], [7.444, 10.343, 16.238], [7.546, 4.014, 20.068], [5.795, 2.898, 20.358], [0.547, 9.264, 20.068], [9.296, 4.338, 21.883], [7.549, 0.233, 21.462], [7.546, 1.487, 19.88], [8.471, 5.997, 12.532], [0.548, 0.232, 21.462], [5.802, 9.586, 21.883], [2.298, 4.335, 21.885], [4.134, 9.198, 17.284], [4.235, 3.036, 16.317], [7.55, 9.266, 20.064], [5.49, 7.908, 18.218], [6.126, 3.587, 16.297], [7.472, 1.049, 12.425], [5.793, 1.53, 21.834], [6.09, 2.62, 18.111], [2.296, 6.778, 21.823], [9.541, 3.755, 16.588], [5.798, 6.78, 21.825], [4.046, 5.485, 21.454], [7.843, 0.799, 14.373], [4.044, 4.012, 20.066], [9.296, 9.584, 21.886], [9.299, 1.528, 21.834], [7.45, 7.469, 13.548], [7.744, 7.39, 16.049], [3.977, 6.22, 17.852], [2.295, 1.525, 21.836], [0.656, 6.597, 17.654], [5.795, 4.34, 21.88], [7.652, 6.269, 17.656], [7.789, 4.801, 16.169], [1.487, 0.925, 12.508], [2.296, 2.895, 20.36], [0.547, 6.737, 19.87], [4.048, 6.738, 19.87], [2.3, 9.583, 21.881], [7.983, 2.283, 16.132], [9.3, 6.778, 21.828], [9.55, 0.054, 17.646], [5.746, 5.268, 17.563], [0.547, 1.485, 19.878], [9.528, 5.338, 17.941], [2.23, 2.597, 18.346], [9.296, 2.897, 20.359], [3.984, 1.763, 17.748], [4.045, 1.486, 19.878], [5.8, 8.149, 20.351], [4.009, 7.162, 16.092], [4.05, 0.232, 21.461], [4.052, 9.265, 20.067], [9.269, 2.596, 18.287], [7.694, 1.136, 17.787], [0.548, 4.012, 20.068], [0.683, 8.224, 14.676], [5.739, 3.277, 13.482], [8.338, 9.164, 14.249], [4.845, 7.837, 15.177], [2.383, 1.933, 12.307], [9.203, 7.867, 18.154], [6.355, 2.509, 14.421], [5.976, 3.192, 12.163], [8.536, 3.414, 11.727], [0.704, 7.148, 13.849]]}, "structure_after_r2SCAN": {"cell_angstrom": [10.5, 10.5, 27.0], "elements": "O O O Si O Si O Si O O O Si Si O Si O Si O O Si O O O Si Si O O O Si Si O Si O Si O Si O Si O Si O O Si O Si O O O O Si O O O O O O O O O O Si O Si O Si O O O O O Si O O O O O Hf O Hf Hf Hf Hf O O O O Hf O O Hf O O Hf O O Hf O O Hf O O O Hf O O O O Hf O Hf Hf O O O Hf O Hf O Hf O Hf O O Hf O O O O O O O O O O Hf Hf O Hf O Hf O O Hf O B B O B B O O O O O", "tags": "0001011001011100000101101101110001101010100110110100101011000011010100011111211122112121222222122211211121212212221112121112222121121121221221121111111111", "positions_angstrom": [[5.747, 2.725, 7.458], [1.735, 3.892, 5.489], [0.318, 4.396, 7.636], [6.224, 3.072, 8.945], [6.294, 5.914, 7.318], [3.392, 3.476, 10.4], [2.135, 4.015, 9.546], [0.259, 4.372, 6.008], [9.318, 0.576, 5.228], [3.005, 2.258, 13.244], [5.131, 6.697, 5.222], [9.677, 9.601, 10.373], [0.844, 4.897, 9.106], [2.955, 1.962, 10.886], [8.843, 1.992, 5.888], [10.344, 5.91, 5.605], [7.461, 5.685, 8.42], [9.013, 8.357, 5.867], [1.593, 8.544, 7.592], [6.933, 8.116, 10.282], [6.5, 4.325, 5.267], [5.648, 8.852, 9.61], [1.083, 9.116, 13.974], [5.953, 2.95, 5.869], [1.578, 7.986, 9.089], [6.793, 7.993, 11.876], [3.918, 0.04, 8.454], [10.18, 4.851, 10.264], [9.521, 4.532, 11.734], [4.247, 8.946, 8.819], [9.634, 3.344, 5.398], [9.035, 6.769, 6.069], [1.346, 0.962, 8.26], [0.989, 5.153, 14.003], [4.814, 8.654, 15.03], [6.416, 5.857, 5.689], [0.345, 8.639, 9.84], [2.049, 9.017, 6.109], [6.934, 1.902, 9.817], [10.226, 0.905, 8.291], [7.122, 6.591, 9.708], [4.352, 7.884, 7.561], [3.193, 3.701, 6.217], [1.391, 6.4, 9.019], [3.518, 3.803, 13.282], [0.735, 9.336, 5.252], [3.011, 8.401, 9.74], [5.661, 6.624, 14.007], [9.304, 1.963, 7.457], [7.48, 2.098, 11.338], [8.743, 6.346, 7.642], [9.842, 10.011, 7.564], [2.53, 4.692, 14.165], [4.4, 3.028, 5.304], [8.25, 8.996, 9.959], [3.531, 5.275, 6.698], [4.823, 3.557, 9.634], [5.061, 3.791, 13.879], [7.236, 1.981, 5.553], [2.794, 10.474, 6.216], [9.833, 9.723, 5.964], [7.792, 6.409, 5.114], [0.413, -0.21, 13.053], [9.886, 0.642, 13.989], [3.943, 6.858, 6.324], [9.784, 0.651, 9.828], [7.516, 4.09, 8.737], [0.261, 4.327, 12.81], [2.828, 7.73, 5.511], [3.059, 2.506, 7.339], [2.815, 0.906, 7.569], [9.971, 9.606, 11.947], [2.536, 7.437, 17.855], [5.346, -0.332, 17.408], [0.244, 4.945, 15.436], [3.538, 4.36, 11.763], [0.605, 4.938, 21.107], [2.658, -0.271, 16.93], [9.01, 8.509, 16.094], [0.861, 0.776, 17.365], [2.356, 7.602, 20.002], [7.604, 4.938, 21.107], [0.542, 2.019, 15.947], [0.446, 7.689, 15.752], [7.606, 6.191, 19.524], [2.197, 4.886, 17.446], [9.354, 7.602, 20.005], [7.493, 9.866, 15.952], [7.603, 3.467, 19.72], [5.852, 2.351, 20.009], [0.604, 8.717, 19.72], [9.353, 3.79, 21.534], [7.606, -0.314, 21.113], [7.602, 0.94, 19.532], [8.574, 5.665, 12.429], [0.605, -0.315, 21.114], [5.859, 9.039, 21.535], [2.355, 3.788, 21.537], [4.166, 8.668, 16.931], [4.246, 2.591, 16.055], [7.607, 8.719, 19.716], [5.557, 7.366, 17.856], [6.141, 3.106, 15.972], [7.687, 0.734, 12.147], [5.85, 0.983, 21.486], [6.14, 2.092, 17.764], [2.353, 6.231, 21.475], [9.575, 3.303, 16.281], [5.854, 6.233, 21.477], [4.103, 4.938, 21.105], [7.959, 0.336, 14.089], [4.101, 3.465, 19.717], [9.352, 9.037, 21.538], [9.356, 0.981, 21.486], [7.505, 7.058, 13.424], [7.809, 6.93, 15.687], [3.995, 5.682, 17.507], [2.352, 0.978, 21.488], [0.686, 6.096, 17.322], [5.852, 3.792, 21.531], [7.66, 5.796, 17.305], [7.812, 4.332, 15.825], [1.581, 0.622, 12.315], [2.352, 2.348, 20.012], [0.604, 6.19, 19.522], [4.105, 6.191, 19.522], [2.357, 9.036, 21.533], [8.062, 1.824, 15.786], [9.357, 6.231, 21.479], [9.631, -0.41, 17.305], [5.788, 4.759, 17.245], [0.604, 0.938, 19.53], [9.525, 4.847, 17.649], [2.3, 2.072, 18.01], [9.352, 2.35, 20.011], [4.036, 1.226, 17.406], [4.102, 0.939, 19.53], [5.857, 7.602, 20.003], [4.0, 6.642, 15.757], [4.107, -0.315, 21.113], [4.109, 8.718, 19.719], [9.325, 2.106, 17.941], [7.768, 0.673, 17.444], [0.604, 3.465, 19.72], [0.878, 7.851, 14.428], [5.866, 2.793, 13.294], [8.517, 8.739, 14.02], [4.848, 7.297, 14.84], [2.506, 1.604, 12.139], [9.239, 7.367, 17.815], [6.319, 1.863, 14.166], [6.202, 2.902, 12.011], [8.735, 3.116, 11.55], [1.022, 6.753, 13.643]]}, "run_times": ["melt and quench of 2 cells with the learned potential PET-MAD, 64 runs (154 atoms): 2,157 to 5,452 s each on 4 vCPUs (AMD EPYC, Intel Xeon).", "r²SCAN relaxation, 128 runs (154 atoms): 102 to 802 s each on 16 vCPUs (AMD EPYC, Intel Xeon).", "HSE06 single point, 4 runs (154 atoms): 323 to 417 s each on 16 vCPUs (AMD EPYC)."]}